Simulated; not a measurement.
{"formula": "Y12Ni6Zn", "space_group": "Im-3", "property": "electric field gradients and quadrupole couplings", "method": {"name": "r²SCAN", "program": "our DFT code", "known_error": "In our tests on 74 crystals, none a known magnet or with a U, 83 quadrupole couplings lay typically 10% from the measured ones, but small ones can be far off, and in four salts with nearly degenerate d orbitals Fe's Mössbauer splittings were mostly 1.6 to 3 times too large."}, "notes": ["The gradients are for atoms at rest. Vzz is the tensor's principal value of largest size. A coupling is the size of eQVzz/h, for the isotope's tabulated quadrupole moment Q (Stone, IAEA, INDC(NDS)-0833, 2021).", "The gradient at Ni is less sure than the known error says. In our repeats of gradients over 0.3 × 10²¹ V/m² that passed our other checks, our DFT code's and VASP's sizes differed by over a quarter at 17 of 48 sites of Ni and 12 of 44 of Ir, against 4% of all others.", "The gradients are those of the magnetic state, whose order, uneven filling of the orbitals or slight distortion can give a site a gradient or an asymmetry that the structure's symmetry forbids. Where it makes a site's atoms differ, the largest is given. An NQR line leaves out the hyperfine field of that order, which would split it."], "caution": "Some of these results are doubtful; see the notes after them.", "structure": {"cell": {"a": 9.677}, "sites": [["Y", "24g", 0, 0.1872, 0.3015], ["Ni", "12e", 0.1213, 0, 0.5], ["Zn", "2a", 0, 0, 0]], "relaxed_in": "r²SCAN", "starting_structure": "a calculated one from the Alexandria database"}, "values": {"sites": {"Y": {"Vzz_1e21_V_per_m2": -3.13, "asymmetry": 0.61}, "Ni": {"Vzz_1e21_V_per_m2": -5.59, "asymmetry": 0.99, "isotope": "61Ni", "quadrupole_coupling_size_MHz": 21.9, "highest_NQR_line_MHz": 12.6}, "Zn": {"Vzz_1e21_V_per_m2": 0.0}}}, "ground_state": {"method": "r²SCAN", "program": "our DFT code", "energy_above_hull_meV_per_atom": 16, "magnetic_order": "ferromagnetic", "kind_of_order_is_decided_in_this_method": false}, "notes_on_the_results": {"notes": ["By Löwdin's projections, Ni's d orbitals hold 8.90 electrons, and dxy + dx²−y² − (dxz + dyz)/2 − dz² is −0.01, with z along the axis of Vzz. These counts move charge from anions to cations, so they compare only between sites with like neighbours, and to about 0.03 electron. A positive imbalance makes Vzz more positive, but uneven p orbitals, which aren't counted, often outweigh it.", "At Y, a coarser mesh of k-points may change the gradient by up to a quarter, or by 0.04 × 10²¹ V/m² where it is small.", "Where the asymmetry is near 1, Vzz's sign and axis say little.", "The remaining notes are on the crystal's structure and ground state.", "The magnetic order is undecided, since the lowest states are too close to rank with confidence. DFT often gives a metal weak moments that the real one lacks, so this one's may not be real."]}, "run_times": {"this_property": ["Our DFT code, r²SCAN single point with electric field gradients, 2 runs (19 atoms, spin-polarised): 37 s (6×6×6 k-mesh) and 61 s (8×8×8 k-mesh) on 16 vCPUs (AMD EPYC).", "Our DFT code, r²SCAN single point (19 atoms, 6×6×6 k-mesh, spin-polarised): 45 s on 16 vCPUs (AMD EPYC).", "Together these used 38 vCPU-minutes."]}}